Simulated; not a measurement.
{"formula": "SiS2", "space_group": "Pna2_1", "property": "refractive index and optical absorption", "method": {"name": "r²SCAN by independent particles, moved to HSE06's gap, without excitons, local fields, phonons or spin–orbit coupling", "program": "dft", "known_error": "In our tests on 54 crystals with direct gaps over 1.2 eV, it missed the refractive index measured below the gap by 3% on average, while Abbe numbers were about a quarter too high, and absorption near the edge was often only half the measured."}, "notes": ["Coordinates of k are in the reciprocal axes of the conventional cell.", "The remaining notes are on the crystal's structure and ground state.", "The gap in r²SCAN is typically 20 to 30% too narrow, by our tests."], "caution": "The crystal's structure or ground state is in some doubt; see the notes after the results.", "structure": {"cell": {"a": 5.886, "b": 7.792, "c": 5.796}, "sites": [["Si", "4a", 0.0685, 0.1247, 0], ["S", "4a", 0.0473, 0.1152, 0.3699], ["S", "4a", 0.0858, 0.6432, 0.385]], "relaxed_in": "r²SCAN", "starting_structure": "a calculated one from the Open Quantum Materials Database"}, "values": {"refractive_index_at_long_wavelengths": 2.26, "electronic_permittivity": 5.13, "refractive_index_at_589_nm": 2.35, "refractive_index_at_589_nm_by_polarisation": {"along a": 2.34, "along b": 2.36, "along c": 2.35}, "birefringence_at_long_wavelengths": 0.026, "birefringence_at_589_nm": 0.021, "abbe_number": 21, "onset_of_direct_absorption_at_1_per_μm_eV": 4.32, "onset_above_band_gap_eV": 0.14, "onset_of_direct_absorption_at_10_per_μm_eV": 4.51, "direct_absorption_at_589_nm_per_μm": 0, "efficiency_of_an_ideal_solar_cell_0.5_μm_thick_by_direct_absorption_percent": 0.0}, "ground_state": {"method": "r²SCAN", "program": "dft", "energy_above_hull_meV_per_atom": 49, "magnetic_order": "none"}, "notes_on_the_results": {"notes": ["Every transition is moved up by 0.67 eV, which makes the least direct gap 4.31 eV, as in HSE06. The band gap in HSE06 is 4.18 eV, and without phonons nothing is absorbed between the two.", "The transition across r²SCAN's least direct gap, at a point near k = (0, 0.01, 0.36), is weak: its Kane energy 2|p|²/m is 0.05 eV, as a mean over polarisations (0.00 along a, 0.00 along b and 0.16 along c). The first transition at that point whose mean Kane energy is 1 eV or more lies 0.82 eV higher.", "Some polarisation reaches 1 per μm at 4.31 eV, and at 4.40 eV all of them do, a spread of 0.09 eV. By axis, it is first reached at 4.35 eV along a, 4.40 eV along b and 4.31 eV along c.", "Up to 11 eV, the mean ε₂, smoothed by 0.1 eV, has peaks of 8.5 at 5.9 eV, 10 at 6.7 eV and 7.2 at 8.6 eV.", "The onsets share the error of HSE06's gap. In our tests on crystals other than halides to which it gave 4 to 6 eV, HSE06 missed 14 measured band gaps by 0.4 eV on average, nearly always too narrow, and 28 edges of absorption by as much, either way.", "The remaining notes are on the crystal's structure and ground state.", "The crystal lies 49 meV per atom above another structure of this formula, one built by analogy with a form of GeS₂, in space group P2_1/c, whose strongest bonds, judged by their lengths, form layers.", "Another structure of this formula, a measured one (COD 1010272) in space group Ibam, whose strongest bonds, judged by their lengths, form chains, lies 48 meV per atom below the crystal."]}, "run_times": {"this_property": ["HSE06 single point with band energies (12 atoms, 24 k-points, bands at 9 k-points): 16 s on 16 vCPUs (AMD EPYC).", "r²SCAN single point with independent-particle optics (12 atoms, 72 k-points, 36-point k-mesh for the optics, 83 bands, k·p interpolation between the k-points): 35 s on 4 vCPUs (AMD EPYC).", "r²SCAN single point with independent-particle optics (12 atoms, 72 k-points, 1 k-point for the optics, 27 empty bands): 17 s on 4 vCPUs (AMD EPYC).", "Together these used 7.7 vCPU-minutes."]}}